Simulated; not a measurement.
{"formula": "Sr2AuN", "space_group": "R3m", "property": "Bader charges", "method": {"name": "r²SCAN, with Bader's analysis of the density", "program": "our DFT code", "known_error": "In our tests on over 100 crystals, our DFT code's and VASP's mean charges of an element differed by 0.01 e in the median, and by about 0.3 e at most, in perchlorates, where our DFT code's match a calculation with all the electrons."}, "notes": ["A Bader charge is not an oxidation state: in a salt it's usually smaller, and in an alloy it also counts how the atoms share the space.", "Our own script averages the atoms' charges, and gives any maximum of the density on a bond between two like atoms of a non-metal or metalloid to those atoms.", "The values leave out spin–orbit coupling."], "caution": "The crystal's structure or ground state is in some doubt; see the notes after the results.", "values": {"mean_charges_e": {"Sr": 1.4, "Au": -0.86, "N": -1.93}, "mean_basin_volumes_Å3": {"Sr": 19.2, "Au": 36.9, "N": 21.4}}, "structure": {"cell": {"a": 3.865, "c": 22.417}, "sites": [["Sr", "3a", 0, 0, 0], ["Sr", "3a", 0, 0, 0.212], ["Au", "3a", 0, 0, 0.439], ["N", "3a", 0, 0, 0.6055]], "relaxed_in": "r²SCAN", "starting_structure": "a calculated one from the Alexandria database"}, "ground_state": {"method": "r²SCAN", "program": "our DFT code", "energy_above_hull_meV_per_atom": 15, "magnetic_order": "none"}, "notes_on_the_results": {"notes": ["The remaining notes are on the crystal's structure and ground state.", "Another structure of this formula, a measured one (COD 1510242) in space group Cmcm, lies 12 meV per atom below the crystal.", "At its size, the gap in r²SCAN is typically 20 to 40% too narrow, by our tests, and can be under half the real one."]}, "run_times": {"this_property": ["Our DFT code, r²SCAN single point with Bader charges (4 atoms, 400 k-points): 8 s on 4 vCPUs (AMD EPYC)."]}}